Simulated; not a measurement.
{"formula": "NbNiPd", "space_group": "Pmmn", "property": "plasma frequency and Fermi velocity", "method": {"name": "r²SCAN", "program": "The DFT code and BoltzTraP2 26.3.1", "known_error": "In our tests on 28 metals, its plasma frequencies missed the measured ones by 13% in the median and were mostly too high, most of all in the magnets Fe and FeSn, at 1.7 and 2.6 times the measured."}, "notes": ["BoltzTraP2 interpolated the bands from 392 irreducible k-points. The sums over the Fermi surface are at 300 K, without spin–orbit coupling. The plasma frequency is Drude's, unscreened. All electrons are taken to have one mean free path λ, which isn't calculated. Correlations that make electrons heavier are left out."], "values": {"plasma_frequency_eV": 5.26, "rms_fermi_velocity_1e5_m_per_s": 4.96, "resistivity_times_mean_free_path_1e-16_ohm_m2": 9.33, "lowest_plasma_frequency_eV": 3.47, "highest_plasma_frequency_eV": 6.28, "resistivity_times_mean_free_path_along_best_axis_1e-16_ohm_m2": 6.46, "resistivity_times_mean_free_path_along_worst_axis_1e-16_ohm_m2": 22.5}, "structure": {"origin_choice": 2, "cell": {"a": 2.802, "b": 3.726, "c": 8.207}, "sites": [["Nb", "2a", 0.25, 0.25, 0.2312], ["Ni", "2a", 0.25, 0.25, 0.9288], ["Pd", "2a", 0.25, 0.25, 0.5941]], "relaxed_in": "r²SCAN", "starting_structure": "a calculated one from the Alexandria database"}, "ground_state": {"method": "r²SCAN", "program": "dft", "energy_above_hull_meV_per_atom": 43, "magnetic_order": "none"}, "notes_on_the_results": {"notes": ["The plasma frequency is 6.28 eV along a, 5.63 along b and 3.47 along c, with a root mean square of 5.26. On their own k-mesh, these sums have 0.62 states per eV and atom at the Fermi level.", "The resistivity times λ is 6.46 × 10⁻¹⁶ Ω m² along a, 8.17 along b and 22.5 along c, with a harmonic mean of 9.33."]}, "run_times": {"this_property": ["r²SCAN single point with band energies, 2 runs (6 atoms, 504 k-points): 18 s (bands at 320 k-points) and 22 s (bands at 150 k-points) on 4 vCPUs.", "r²SCAN single point with band energies (6 atoms, 504 k-points, bands at 392 k-points): 6 s on 16 vCPUs (AMD EPYC).", "BoltzTraP2, band interpolation and Boltzmann transport, 2 runs (6 atoms, 8 bands): 6 s (150 irreducible k-points) and 6 s (392 irreducible k-points) on 4 vCPUs (AMD EPYC).", "Together these used 5.1 vCPU-minutes."]}}